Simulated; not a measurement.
{"formula": "BaSr2SbN", "space_group": "P4/mmm", "property": "Mössbauer parameters", "of": {"nucleus": "121Sb"}, "method": {"name": "r²SCAN+rVV10", "program": "dft", "known_error": "In our tests its isomer shifts missed 16 measured ones by 0.5 mm/s on average, and its quadrupole couplings missed 83 measured ones of various elements, three of them Sb's, by 10% in the median."}, "notes": ["The parameters are for atoms at rest. Velocities are for the γ ray of 37.13 keV. The coupling is eQVzz, for the ground level's tabulated quadrupole moment Q of −543 mb (Stone, IAEA, INDC(NDS)-0833, 2021).", "The isomer shift is against InSb, from the density at the nucleus by a straight line that is fitted to the measured shifts of 16 sites. In our tests that line put InSb itself at +0.47 mm/s, and not at zero. How well it ranks similar crystals hasn't been tested.", "Spin–orbit coupling is left out, which can move the gradients at and beside Sb. In our tests it moved some heavy elements' by next to nothing, and Bi's in Bi₂Se₃ by over half."], "caution": "The crystal's structure or ground state is in some doubt; see the notes after the results.", "values": {"sites": {"Sb": {"isomer_shift_mm_per_s": 1.43, "quadrupole_coupling_mm_per_s": -3.85, "Vzz_1e21_V_per_m2": 8.77, "asymmetry": 0, "Vzz_axis": "along c"}}}, "structure": {"cell": {"a": 5.211, "c": 5.419}, "sites": [["Ba", "1a", 0, 0, 0], ["Sr", "2e", 0, 0.5, 0.5], ["Sb", "1c", 0.5, 0.5, 0], ["N", "1b", 0, 0, 0.5]], "relaxed_in": "r²SCAN+rVV10", "starting_structure": "a calculated one from the Alexandria database"}, "ground_state": {"method": "r²SCAN+rVV10", "program": "dft", "energy_above_hull_meV_per_atom": 46, "magnetic_order": "none"}, "notes_on_the_results": {"notes": ["By Löwdin's projections, Sb's valence shell holds 1.49 s and 3.93 p electrons, of which the p orbital along the axis of Vzz holds 1.29 electrons, and the two across it 1.32 each on average. These counts move charge from anions to cations, so they compare only between sites with like neighbours, and to about 0.03 electron. In our tests an imbalance of under 0.2 electron followed the gradient poorly. In a few test crystals an s electron was worth about −19 mm/s of shift, and a p electron +1.", "The remaining notes are on the crystal's structure and ground state.", "The ground state's bands, in r²SCAN+rVV10, touch or overlap only slightly, and that functional can close a real gap."]}, "run_times": {"this_property": ["r²SCAN+rVV10 single point with electric field gradients (5 atoms, 2,560 k-points): 8 s on 16 vCPUs (AMD EPYC).", "r²SCAN+rVV10 single point with electric field gradients (5 atoms, 1,296 k-points): 17 s on 4 vCPUs (AMD EPYC).", "r²SCAN+rVV10 single point (5 atoms, 588 k-points): 12 s on 4 vCPUs (AMD EPYC).", "Together these used 4.1 vCPU-minutes."]}}